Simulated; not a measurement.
{"formula": "Bi3O4F", "space_group": "C2/c", "property": "refractive index and optical absorption", "method": {"name": "r²SCAN by independent particles, moved to HSE06's gap, without excitons, local fields, phonons or spin–orbit coupling", "program": "dft", "known_error": "In our tests on 54 crystals with direct gaps over 1.2 eV, it missed the refractive index measured below the gap by 3% on average, while Abbe numbers were about a quarter too high, and absorption near the edge was often only half the measured."}, "notes": ["If p, d or f levels of Bi form a band edge, spin–orbit coupling mixes them, which can shrink the spread between polarisations.", "The onsets share the error of HSE06's gap. In our tests on 56 compounds of Tl, Pb or Bi, HSE06 without spin–orbit coupling missed the measured gap by 0.5 eV on average, and was usually too wide.", "Coordinates of k are in the reciprocal axes of the conventional cell.", "The remaining notes are on the crystal's structure and ground state.", "With spin–orbit coupling a gap in r²SCAN is usually too narrow, so it needn't be nearer the real one than the gap without."], "caution": "Some of these results are doubtful; see the notes after them.", "structure": {"cell": {"a": 17.566, "b": 5.648, "c": 5.762, "beta": 100.19}, "sites": [["Bi", "4e", 0, 0.7091, 0.25], ["Bi", "8f", 0.1567, 0.2093, 0.2829], ["O", "8f", 0.07, 0.4327, 0.111], ["O", "8f", 0.1013, 0.0448, 0.5485], ["F", "4c", 0.25, 0.25, 0]], "relaxed_in": "r²SCAN", "starting_structure": "a calculated one from the Materials Project"}, "values": {"refractive_index_at_long_wavelengths": 2.17, "electronic_permittivity": 4.73, "refractive_index_at_589_nm": 2.26, "refractive_index_at_589_nm_by_polarisation": {"along b": 2.22, "at 15° from a": 2.25, "at 25° from c": 2.3}, "birefringence_at_long_wavelengths": 0.075, "birefringence_at_589_nm": 0.087, "abbe_number": 19, "onset_of_direct_absorption_at_1_per_μm_eV": 3.63, "onset_above_band_gap_eV": 0.06, "onset_of_direct_absorption_at_10_per_μm_eV": 4.34, "direct_absorption_at_589_nm_per_μm": 0, "efficiency_of_an_ideal_solar_cell_0.5_μm_thick_by_direct_absorption_percent": 0.8}, "ground_state": {"method": "r²SCAN", "program": "dft", "energy_above_hull_meV_per_atom": 31, "magnetic_order": "none"}, "notes_on_the_results": {"notes": ["Every transition is moved up by 0.59 eV, which makes the least direct gap 3.59 eV, as in HSE06. That is also its band gap, to within 0.02 eV.", "The transition across r²SCAN's least direct gap, at the zone-boundary point k = (1, 0, 0), is allowed: its Kane energy 2|p|²/m is 1.84 eV, as a mean over polarisations.", "Some polarisation reaches 1 per μm at 3.59 eV, and at 4.01 eV all of them do, a spread of 0.42 eV. The first polarisation lies along a and the last along c, 82° apart.", "Up to 11 eV, the mean ε₂, smoothed by 0.1 eV, has a peak of 6.7 at 6.5 eV.", "Spin–orbit coupling, which is left out, narrows the least direct gap by 0.31 eV, and may move the onsets by as much.", "The remaining notes are on the crystal's structure and ground state.", "Another structure of this formula, one from the Materials Project in space group P2/c, lies 17 meV per atom below the crystal.", "Without spin–orbit coupling, a wide gap in r²SCAN of an oxide of Bi is typically within about 10% of the measured edge of absorption."]}, "run_times": {"this_property": ["HSE06 single point with band energies (16 atoms, 36 k-points, bands at 2 k-points): 23 s on 16 vCPUs (AMD EPYC).", "r²SCAN single point with independent-particle optics (16 atoms, 60 k-points, 133 bands, k·p interpolation between the k-points): 76 s on 4 vCPUs (AMD EPYC).", "r²SCAN single point with independent-particle optics (16 atoms, 60 k-points, 1 k-point for the optics, 28 empty bands): 20 s on 4 vCPUs (AMD EPYC).", "Together these used 13 vCPU-minutes."]}}